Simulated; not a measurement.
{"formula": "ErFeO3", "space_group": "Pnma", "property": "relaxed structure and ground state", "method": {"name": "r²SCAN+rVV10", "program": "our DFT code", "in_general": "The crystal is relaxed with density functional theory in our DFT code, a plane-wave PAW code, using r²SCAN+rVV10, with spin. That is r²SCAN, a meta-GGA functional, with the nonlocal rVV10 term for dispersion forces. DFT starts from a learned potential's guess (PET-MAD or PET-OMat) where that lies near the starting structure, and from the starting structure too where the guess goes far. A few collinear magnetic orders are tried wherever a moment survives, and the relaxation keeps the starting symmetry unless such an order lowers it. All this is at 0 K, for perfectly ordered crystals, without zero-point energy, spin–orbit coupling or a Hubbard U.", "caveats": ["Holding 4f in the core leaves false steps in formation energy. Beyond La's own error against measurement, our sesquioxides in plain r²SCAN are bound too weakly by 0.4 eV for each Pr, 0.25 for Nd and 0.1 for Sm, and too strongly by up to 0.1 for Tb to Er and 0.2 for Tm.", "The steps are smaller in alloys. The energy above competing phases mostly cancels these steps. A frozen 4f shell overstates the lanthanides' contraction. In our r²SCAN tests against measured cells, insulators' volumes were typically 2% too large with Pr or Nd and 1 to 2% too small with Dy to Tm, against 0.5% too large with Y, La or Lu.", "Our PAW files hold the 4f electrons of Er in the core, as those of a trivalent ion, so its 4f moments and levels are left out unless a method treats that shell by name."]}, "notes": ["Er is calculated as trivalent, with its 4f electrons held in the core, so their moment and levels are left out. Its PAW file is pslibrary's, regenerated by Quantum ESPRESSO 7.5's atomic code with an added f projector that was set by agreement with VASP.", "Holding 4f in the core leaves false steps in formation energy. Beyond La's own error against measurement, our sesquioxides in plain r²SCAN are bound too weakly by 0.4 eV for each Pr, 0.25 for Nd and 0.1 for Sm, and too strongly by up to 0.1 for Tb to Er and 0.2 for Tm. Gd's and Lu's, with 4f in the valence, are 0.15 and 0.2 too weak on that scale. The steps are smaller in alloys. The energy above competing phases mostly cancels these steps. A frozen 4f shell overstates the lanthanides' contraction. In our r²SCAN tests against measured cells, insulators' volumes were typically 2% too large with Pr or Nd and 1 to 2% too small with Dy to Tm, against 0.5% too large with Y, La or Lu."], "structure": {"cell": {"a": 5.565, "b": 7.525, "c": 5.194}, "sites": [["Er", "4c", 0.0738, 0.25, 0.4787], ["Fe", "4a", 0, 0, 0], ["O", "4c", 0.4574, 0.25, 0.6179], ["O", "8d", 0.1933, 0.5598, 0.6894]], "relaxed_in": "r²SCAN+rVV10", "starting_structure": "a measured one from the Crystallography Open Database", "before_relaxation": {"space_group": "Pnma", "cell": {"a": 5.582, "b": 7.591, "c": 5.263}, "sites": [["Er", "4c", 0.0691, 0.25, 0.4815], ["Fe", "4a", 0, 0, 0], ["O", "4c", 0.4594, 0.25, 0.6137], ["O", "8d", 0.1941, 0.5573, 0.691]]}}, "values": {"volume_Å3_per_atom": 10.88, "density_g_per_cm3": 8.28, "band_gap_eV": 1.62, "least_direct_gap_eV": 1.62, "magnetic_order_without_4f_moments": "antiferromagnetic", "net_spin_moment_without_4f_moments_μB_per_formula_unit": 0.0, "largest_atomic_spin_moment_without_4f_moments_μB": 3.79}, "measured": ["Measured at an unlisted temperature: a = 5.582 Å, b = 7.591 Å and c = 5.263 Å (Marezio et al., Acta Crystallographica B 26, 2008, 1970; COD 2107087). The relaxed volume is 2.5% smaller. In the measured cell, the relaxed fractional coordinates put every atom within 0.03 Å of its measured place."], "notes_on_the_results": {"notes": ["Relaxed ErFeO₃: space group Pnma, 20 atoms in the primitive cell, 10.88 Å³ per atom, 8.28 g/cm³", "Neighbours: Er has 8 O at 2.19 to 2.66 Å [1 more O at 3.17 Å]. Fe has 6 O (4 at 1.99 and 2 at 2.02 Å) [FeO₆ octahedron]. O1 has 2 Fe at 1.99 Å (142° apart) and 2 Er at 2.19 and 2.25 Å. O2 has 2 Fe at 1.99 and 2.02 Å (143° apart) and 3 Er (1 at 2.24, 1 at 2.45 and 1 at 2.66 Å). The shortest Er–Fe distance is 3.03 Å, Er–Er 3.66 Å and Fe–Fe 3.76 Å.", "Formation energy: −2.923 eV per atom, from hcp Er (space group P6_3/mmc), ferromagnetic bcc Fe (space group Im-3m) and O₂ molecules.", "Magnetism: antiferromagnetic, with no net moment. Spins are opposed in all of the Fe–Fe pairs at 3.76 Å and in all at 3.81 Å. The spins form alternating (110) layers, 2.2 Å apart. The pairs that O bridges at over 140° are Fe–O–Fe at 3.76 Å (142°) and 3.81 Å (143°), all opposed. The moments within atomic spheres, whose radii are about 0.4 of each atom's shortest bond and so grow with it, are Fe ±3.79 μB. Er's 4f moment is left out, since its 4f electrons are held in the core.", "This is the lowest state found from 18 collinear starts. On the structure relaxed from parallel spins, rougher runs with fewer k-points give the states these energies in meV per Fe, by the share of Fe–Fe pairs that are opposed: this order (all at 3.78 Å, all at 3.82 Å and none at 5.22 Å), −277; half at 3.78 Å, all at 3.82 Å and none at 5.22 Å, −241; none at 3.78 Å, all at 3.82 Å and none at 5.22 Å, −202; all at 3.78 Å, half at 3.82 Å and none at 5.22 Å, −197; parallel, 0. With each relaxed and with the full k-points, this state lies 286 meV per Fe below parallel spins. The list leaves out further states, from −194 up.", "Band gap (r²SCAN+rVV10): 1.62 eV, direct, at the zone-boundary point k = (0, 0.5, 0.5). Here k is in the reciprocal axes of the conventional cell."]}, "run_times": {"this_calculation": ["The learned potential PET-OMat, first guess at the structure, which DFT may not use (20 atoms): 5 s on 4 vCPUs (AMD EPYC).", "Our DFT code, r²SCAN+rVV10 single point, 3 runs (20 atoms): from 20 s (72 k-points, light settings) to 48 s (64 k-points, spin-polarised, light settings) on 4 vCPUs (Intel Xeon), summing to 1.9 min.", "Our DFT code, r²SCAN+rVV10 single point, 21 runs (spin-polarised): from 7 s (20 atoms, 72 k-points, light settings) to 36 s (40 atoms, 32 k-points, light settings) on 16 vCPUs, summing to 6.5 min.", "Our DFT code, r²SCAN+rVV10 relaxation, 2 runs (20 atoms, spin-polarised, 7 steps): 49 s (90 k-points) and 50 s (54 k-points) on 16 vCPUs (AMD EPYC).", "Our DFT code, r²SCAN+rVV10 single point with band energies, 2 runs (20 atoms, 200 k-points, spin-polarised): 22 s (bands at 10 k-points) and 33 s (bands at 101 k-points) on 16 vCPUs (AMD EPYC).", "Together these used 2.5 vCPU-hours."]}}